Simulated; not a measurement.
{"formula": "Ag2HgI4", "space_group": "P-42m", "property": "spin–orbit splittings at the band edges", "method": {"name": "r²SCAN with spin–orbit coupling", "program": "dft", "known_error": "In our tests on 11 semiconductors with no atom heavier than tellurium, r²SCAN's split-off energies were typically 5% under the measured ones (in Carrier and Wei, arXiv:cond-mat/0403409), while its gaps are usually too narrow, and its spin splittings have had only one test against measurement (Sakano et al., arXiv:1205.3005)."}, "notes": ["The bands, and so the gap, were made self-consistent with spin–orbit coupling, with no atom moved.", "The remaining notes are on the crystal's structure and ground state.", "r²SCAN+rVV10 puts Cu's and Ag's filled d levels too high, so such a compound's gap is typically 1 to 2 eV too narrow, and can close.", "With spin–orbit coupling a gap in r²SCAN+rVV10 is usually too narrow, so it needn't be nearer the real one than the gap without."], "values": {"r²SCAN_gap_without_the_coupling_eV": 1.4, "r²SCAN_gap_with_the_coupling_eV": 1.17, "valence_top_at": "Γ", "conduction_bottom_at": "Γ", "valence_split_off_energy_eV": 0.7, "valence_spin_splitting_meV": 0, "valence_spin_splitting_coefficient_α_eV_Å": "under 0.05", "conduction_spin_splitting_meV": 0, "conduction_spin_splitting_coefficient_α_eV_Å": 0.05}, "measured": ["Measured on Ag2HgI4 (I-4): band gap 2.45 eV (nanostructure, diffuse reflectance)."], "structure": {"cell": {"a": 6.369, "c": 6.322}, "sites": [["Ag", "2e", 0.5, 0, 0], ["Hg", "1b", 0.5, 0.5, 0.5], ["I", "4n", 0.2319, 0.2319, 0.2668]], "relaxed_in": "r²SCAN+rVV10", "starting_structure": "a calculated one from the Materials Project"}, "ground_state": {"method": "r²SCAN+rVV10", "program": "dft", "energy_above_hull_meV_per_atom": 9, "magnetic_order": "none"}, "notes_on_the_results": {"notes": ["Without the coupling, the valence edge at Γ has three levels within 18 meV. With it, the second pair of levels there lies 4.7 meV lower than the first, and the third 698 meV lower. That fits one threefold level which the crystal field has split, with a split-off energy of 696 meV, though the levels' orbitals weren't examined.", "Without the coupling, the conduction edge isn't a threefold level that lies clear of the other bands, so it gets no split-off energy.", "Spins at the valence edge: the band's two branches lie within 1 meV of each other. Near Γ they have no splitting that is linear in k, or one with a coefficient under 0.05 eV Å. The fit gives about 0.008, which is too small to be resolved here.", "Spins at the conduction edge: the band's two branches lie within 1 meV of each other. Near Γ they part by 2αk, with a linear coefficient α of 0.05 eV Å across [0 0 1] and next to nothing along it. The spins turn the opposite way to k as k goes round the point, in Dresselhaus's pattern. Their component along any one axis makes up at most 50% of their squared length, with each direction of k weighted by its splitting squared. Rashba's pattern makes up 0% of the spins' squared length, with the same weights."]}, "run_times": {"this_property": ["r²SCAN single point, 2 runs (7 atoms): 8 s (36 k-points) and 16 s (150 k-points) on 4 vCPUs (AMD EPYC).", "r²SCAN single point with band energies, 2 runs (7 atoms, 36 k-points): 8 s (bands at 3 k-points) and 19 s (bands at 46 k-points) on 4 vCPUs (AMD EPYC).", "r²SCAN+SOC single point with band energies (7 atoms, 36 k-points, with a search for the band edges over many further k-points): 45 s on 16 vCPUs (AMD EPYC).", "Together these used 15 vCPU-minutes."]}}